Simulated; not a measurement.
{"formula": "La2YP2", "space_group": "P4/mbm", "property": "orbital make-up of the electronic states", "method": {"name": "r²SCAN+rVV10, with Löwdin's projections of the states", "program": "our DFT code", "known_error": "In our tests on 61 crystals, our DFT code and VASP agreed within 0.05 eV on a centre and 1 point on a share nine times in ten, but another choice of orbitals often changes a share by 10 to 60% of itself, and typically moves a centre by 0.1 eV, or by 0.3 for an early metal's d and 0.7 for a metal's p."}, "notes": ["Our DFT code projects the states on free atoms' orbitals, made orthogonal by Löwdin's method, and our own script averages over energy, so counts and shares are approximate.", "A shell's centre is the mean energy of the middle 80% of its filled states, over all its element's atoms, and its marks are the means around their 10% and 90% points. Its count includes its share of the bonds, so a formally empty shell has one too.", "Energies are from the Fermi level, and states are counted down to −12 eV, or −17 for La 5d, Y 4d and P 3p. A shell may have gaps between its marks, so its centre is a mean and needn't be a level. Weight in a distant band can pull a mark far out, and the centre too.", "Densities of states are of both spins, and are converged to about 5%, except beside narrow peaks and in dips. Those at the Fermi level are averaged over about 0.1 eV, so beside a steep edge they take in its tail.", "The rest of the states lies in shells that aren't named, such as most elements' outer s, or in no orbital, as between the atoms. Most metals' empty p shells aren't projected on, so their neighbours' counts and shares take in part of that weight.", "The d shells of La and Y are wide enough to take in part of the neighbours' states, so their weight in the filled states and at the Fermi level can be too high.", "The f shell of La is empty in the free atom, so its count is mixed in from other states, and its weight in the filled states and at the Fermi level depends much on the projection."], "caution": "The crystal's structure or ground state is in some doubt; see the notes after the results.", "values": {"filled_shells": {"La 5d": {"electrons_per_atom": 2.2, "centre_eV": null, "lower_mark_eV": null, "upper_mark_eV": -0.4}, "La 4f": {"electrons_per_atom": 0.2, "centre_eV": -2.18, "lower_mark_eV": -5.2, "upper_mark_eV": -0.2}, "Y 4d": {"electrons_per_atom": 1.9, "centre_eV": -2.07, "lower_mark_eV": null, "upper_mark_eV": -0.2}, "P 3p": {"electrons_per_atom": 3.8, "centre_eV": -3.11, "lower_mark_eV": -4.2, "upper_mark_eV": -2.1}}, "states_at_the_fermi_level_per_eV_per_atom": 0.81, "mean_states_per_eV_per_atom_in_ranges_from_the_fermi_level": {"−1.5 to 0 eV": 0.37, "−0.3 to 0 eV": 0.58, "0 to 0.3 eV": 0.91, "0 to 1.5 eV": 1.02}, "shares_at_the_fermi_level_percent": {"La 5d": 49, "Y 4d": 32, "La 4f": 6, "P 3p": 4, "the rest": 9}, "states_at_the_fermi_level_per_eV_per_atom_of_its_element": {"La 5d": 0.99, "La 4f": 0.12, "Y 4d": 1.28, "P 3p": 0.089}}, "structure": {"cell": {"a": 7.87, "c": 4.112}, "sites": [["La", "4g", 0.1478, 0.6478, 0], ["Y", "2b", 0, 0, 0.5], ["P", "4h", 0.3381, 0.8381, 0.5]], "relaxed_in": "r²SCAN+rVV10", "starting_structure": "a calculated one from the Alexandria database"}, "ground_state": {"method": "r²SCAN+rVV10", "program": "our DFT code", "energy_above_hull_meV_per_atom": 43, "magnetic_order": "ferromagnetic", "kind_of_order_is_decided_in_this_method": false}, "notes_on_the_results": {"notes": ["Part of La 5d lies far down, among the s bands, which pull its lower mark down to −7.7 eV, and can pull its centre too, which comes out at −2.71 eV, so neither is given as a value.", "Part of Y 4d lies far down, among the s bands, which pull its lower mark down to −6.7 eV, so that isn't given as a value.", "Within 1.5 eV of the Fermi level the density of states, per eV and atom and averaged over about 0.1 eV, is highest (1.28) at the upper end of that range. Within 1.5 eV of the Fermi level it is lowest (0.17) at −0.40 eV.", "The remaining notes are on the crystal's structure and ground state.", "The magnetic order is undecided, since the lowest states are too close to rank with confidence. DFT often gives a metal weak moments that the real one lacks, so this one's may not be real."]}, "run_times": {"this_property": ["Our DFT code, r²SCAN+rVV10 single point with density of states, 2 runs (10 atoms, 1,296-point k-mesh for the density of states, spin-polarised): 52 s (225 k-points) and 57 s (637 k-points) on 16 vCPUs (AMD EPYC)."]}}